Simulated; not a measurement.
{"formula": "HfCrAl6", "space_group": "P4/mmm", "property": "relaxed structure and formation energy", "method": {"name": "r²SCAN", "program": "dft", "known_error": "On magnetic metals in our tests, it missed measured formation enthalpies by 0.08 eV per atom and volumes by 2% on average. Its competing phases and elements may have used any of our builds. Put on one zero, their energies agreed within 0.13 meV per atom in nine of ten, but about one magnetic run in fifty ended in another state."}, "notes": ["A learned potential took the relaxation's first steps, and DFT finished it. No distortion of lower symmetry was looked for, except any that an order of spins or orbitals brings, so the crystal may be unstable against one.", "The values with spin–orbit coupling rest on a further run, with no atom moved and the spins started along c. All the others leave it out.", "The hull is built from a list of measured and predicted phases of these elements, in the same method. Most of those were relaxed by a learned potential and then loosely by DFT, which in a few left the potential's cell as it was.", "In our tests the cohesive energies of 22 transition metals missed by 0.4 eV per atom on average, and a compound carries its elements' errors in proportion.", "The states at the Fermi level are averaged over about 0.1 eV.", "A label such as Al1 counts that element's sites, in the structure's order.", "The formation energy is relative to hcp Hf, antiferromagnetic bcc Cr and fcc Al.", "Our list of phases has no other structure of this formula, so none was compared.", "r²SCAN puts the magnetic metals Cr, Fe and Co too low in energy beside many of their compounds, so one that has been made can seem unstable, most of all where that element is among its competing phases. In our tests, the formation energies of CoSb, Co₂P, Zr₂Co, HfCo₂, FeGe, FeSi and Cr₃Si lay about 0.1 to 0.2 eV per atom above measured ones, but those of Pt's alloys with Cr or Fe (CrPt₃, FePt, FePt₃ and Fe₃Pt) lay about as far below.", "r²SCAN can give a metal moments that are too large, or that the real one lacks, and can choose the wrong order."], "structure": {"cell": {"a": 3.987, "c": 7.986}, "sites": [["Hf", "1a", 0, 0, 0], ["Cr", "1b", 0, 0, 0.5], ["Al", "1c", 0.5, 0.5, 0], ["Al", "1d", 0.5, 0.5, 0.5], ["Al", "4i", 0, 0.5, 0.2629]], "relaxed_in": "r²SCAN", "before_relaxation": {"source": "a calculated one from the Alexandria database", "space_group": "P4/mmm", "cell": {"a": 4.019, "c": 7.914}, "sites": [["Hf", "1a", 0, 0, 0], ["Cr", "1b", 0, 0, 0.5], ["Al", "1c", 0.5, 0.5, 0], ["Al", "1d", 0.5, 0.5, 0.5], ["Al", "4i", 0, 0.5, 0.2655]]}}, "values": {"formation_energy_eV_per_atom": -0.279, "energy_above_hull_meV_per_atom": 41, "cohesive_energy_eV_per_atom": 4.2, "band_gap_eV": 0.0, "states_at_fermi_level_per_eV_per_atom": 0.26, "unenhanced_sommerfeld_coefficient_mJ_per_K2_per_mol_of_atoms": 0.61, "density_g_per_cm3": 5.13, "volume_Å3_per_atom": 15.87, "magnetic_order": "ferromagnetic", "kind_of_order_is_decided_in_this_method": true, "net_moment_μB_per_formula_unit": 3.27, "formation_energy_with_spin_orbit_eV_per_atom": -0.279, "band_gap_with_spin_orbit_eV": 0.0, "states_at_fermi_level_with_spin_orbit_per_eV_per_atom": 0.27, "dimensions_of_bonding": 3, "is_polar": false, "nearest_neighbours_Å": {"Al–Al": 2.75, "Cr–Al": 2.75, "Hf–Al": 2.82}, "neighbours": {"Hf": "12 Al (4 at 2.82 and 8 at 2.90 Å) [cuboctahedron]", "Cr": "12 Al (8 at 2.75 and 4 at 2.82 Å) [cuboctahedron]", "Al1": "4 Hf at 2.82 Å and 8 Al at 2.90 Å [cuboctahedron]", "Al2": "8 Al at 2.75 Å and 4 Cr at 2.82 Å [cuboctahedron]", "Al3": "2 Cr at 2.75 Å, 8 Al (2 at 2.75, 4 at 2.82 and 2 at 2.90 Å) and 2 Hf at 2.90 Å [cuboctahedron]"}, "shortest_distances_of_other_pairs_Å": {"Hf–Hf": 3.99, "Cr–Cr": 3.99, "Hf–Cr": 3.99}, "lowest_mixture_of_other_formulas": [{"formula": "CrAl3", "space_group": "I4/mmm", "share_of_atoms": 0.5, "formation_energy_eV_per_atom": -0.201, "structure_is_from": "the Materials Project"}, {"formula": "HfAl3", "space_group": "I4/mmm", "share_of_atoms": 0.5, "formation_energy_eV_per_atom": -0.439, "structure_is_from": "the Materials Project"}], "energy_above_that_mixture_meV_per_atom": 41}, "run_times": {"relaxation_and_ground_state": ["The learned potential PET-OMat, first guess at the structure, which DFT may not use (8 atoms): 11 s on 4 vCPUs (AMD EPYC).", "r²SCAN single point, 8 runs (spin-polarised): from 7 s (8 atoms, 64 k-points) to 35 s (16 atoms, 147 k-points, light settings) on 4 vCPUs (Intel Xeon), summing to 2.5 min.", "r²SCAN single point, 6 runs (spin-polarised): from 7 s (16 atoms, 150 k-points, light settings) to 58 s (32 atoms, 162 k-points) on 16 vCPUs, summing to 1.9 min.", "r²SCAN relaxation, 2 runs (8 atoms, spin-polarised): 10 s (294 k-points, 5 steps) and 13 s (648 k-points, 4 steps) on 16 vCPUs.", "r²SCAN single point with band energies (8 atoms, 648 k-points, bands at 178 k-points, spin-polarised): 6 s on 16 vCPUs (AMD EPYC).", "r²SCAN single point with density of states (8 atoms, 144 k-points, 1,152-point k-mesh for the density of states, spin-polarised): 8 s on 16 vCPUs (Intel Xeon).", "r²SCAN+SOC single point with density of states (8 atoms, 144 k-points, 1,152-point k-mesh for the density of states): 22 s on 16 vCPUs (Intel Xeon).", "Together these used 57 vCPU-minutes."]}}